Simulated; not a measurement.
{"formula": "TlRuBrCl6", "space_group": "P1", "property": "Bader charges", "method": {"name": "r²SCAN+rVV10, with Bader's analysis of the density", "program": "our DFT code", "known_error": "In our tests on over 100 crystals, our DFT code's and VASP's mean charges of an element differed by 0.01 e in the median, and by about 0.3 e at most, in perchlorates, where our DFT code's match a calculation with all the electrons."}, "notes": ["Sites are numbered by element in the order of the structure's list, and are given only where an element's atoms differ by 0.05 e or more.", "A Bader charge is not an oxidation state: in a salt it's usually smaller, and in an alloy it also counts how the atoms share the space.", "Our own script averages the atoms' charges, and gives any maximum of the density on a bond between two like atoms of a non-metal or metalloid to those atoms.", "The values leave out spin–orbit coupling.", "The remaining notes are on the crystal's structure and ground state.", "Without a U, the gap in r²SCAN+rVV10 of a compound with moments on an open d shell can be several times too narrow.", "The magnetic orders were compared without spin–orbit coupling, which is strong on Ru, and can change which is lowest.", "r²SCAN+rVV10 can choose the wrong magnetic order, or give one to a crystal that really has none."], "caution": "The crystal's structure or ground state is in some doubt; see the notes after the results.", "structure": {"cell": {"a": 7.169, "b": 6.555, "c": 6.861, "alpha": 67.93, "beta": 66.58, "gamma": 66.43}, "sites": [["Tl", "1a", 0, 0, 0], ["Ru", "1a", 0.3949, 0.3744, 0.742], ["Br", "1a", -0.0024, 0.9921, 0.5093], ["Cl", "1a", 0.099, 0.475, 1.0279], ["Cl", "1a", 0.1834, 0.359, 0.5748], ["Cl", "1a", 0.3521, 0.7706, 0.5394], ["Cl", "1a", 0.4571, 0.9919, 0.9318], ["Cl", "1a", 0.6154, 0.4278, 0.8721], ["Cl", "1a", 0.6797, 0.2783, 0.4294]], "relaxed_in": "r²SCAN+rVV10", "starting_structure": "a calculated one from the Alexandria database"}, "values": {"mean_charges_e": {"Tl": 0.79, "Ru": 1.41, "Br": 0.15, "Cl": -0.39}, "charges_of_unlike_sites_e": {"Cl1": -0.46, "Cl2": -0.42, "Cl3": -0.31, "Cl4": -0.44, "Cl5": -0.42, "Cl6": -0.3}, "mean_basin_volumes_Å3": {"Tl": 31.3, "Ru": 12.4, "Br": 29.8, "Cl": 29.1}}, "ground_state": {"method": "r²SCAN+rVV10", "program": "our DFT code", "energy_above_hull_meV_per_atom": 84, "magnetic_order": "antiferromagnetic"}, "notes_on_the_results": {"notes": ["The basins leave out 5% of the cell, where the density is under 0.001 electrons per bohr³.", "The remaining notes are on the crystal's structure and ground state.", "The crystal's relaxation moved far from the starting structure.", "The crystal's strongest bonds, judged by their lengths, formed layers before its relaxation, and now form a three-dimensional network."]}, "run_times": {"this_property": ["Our DFT code, r²SCAN+rVV10 single point with Bader charges (18 atoms, 75 k-points, spin-polarised): 1.7 min on 16 vCPUs (Intel Xeon)."]}}